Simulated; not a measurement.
{"formula": "SrFeO2Br", "space_group": "C2/m", "property": "electric field gradients and quadrupole couplings", "method": {"name": "r²SCAN+U (U = 2.5 eV on Fe)", "program": "dft", "known_error": "In our tests on 74 crystals, none a known magnet or with a U, 83 quadrupole couplings lay typically 10% from the measured ones, but small ones can be far off, and in four salts with nearly degenerate d orbitals Fe's Mössbauer splittings were mostly 1.6 to 3 times too large."}, "notes": ["The gradients are for atoms at rest. Vzz is the tensor's principal value of largest size. A coupling is the size of eQVzz/h, for the isotope's tabulated quadrupole moment Q (Stone, IAEA, INDC(NDS)-0833, 2021). A site's number counts its element's sites in the structure's order.", "The gradients are those of the magnetic state, whose order, uneven filling of the orbitals or slight distortion can give a site a gradient or an asymmetry that the structure's symmetry forbids. Where it makes a site's atoms differ, the largest is given. An NQR line leaves out the hyperfine field of that order, which would split it.", "The remaining notes are on the crystal's structure and ground state.", "In our tests on oxides, the gap in r²SCAN with a U missed measured ones by 0.5 eV on average, and was about as often too wide as too narrow.", "r²SCAN+U can choose the wrong magnetic order, or give one to a crystal that really has none."], "caution": "Some of these results are doubtful; see the notes after them.", "values": {"sites": {"Sr": {"Vzz_1e21_V_per_m2": -3.43, "asymmetry": 0.92, "isotope": "87Sr", "quadrupole_coupling_size_MHz": 25.3, "highest_NQR_line_MHz": 3.92}, "Fe": {"Vzz_1e21_V_per_m2": -6.7, "asymmetry": 0.64}, "O1": {"Vzz_1e21_V_per_m2": 3.74, "asymmetry": 0.58, "isotope": "17O", "quadrupole_coupling_size_MHz": 2.32, "highest_NQR_line_MHz": 0.657}, "O2": {"Vzz_1e21_V_per_m2": -3.91, "asymmetry": 0.71, "isotope": "17O", "quadrupole_coupling_size_MHz": 2.42, "highest_NQR_line_MHz": 0.672}, "Br": {"Vzz_1e21_V_per_m2": -3.92, "asymmetry": 0.55, "Vzz_axis": "along b", "isotope": "79Br", "quadrupole_coupling_size_MHz": 29.3, "highest_NQR_line_MHz": 15.4}}}, "structure": {"cell": {"a": 10.238, "b": 3.959, "c": 9.675, "beta": 102.49}, "sites": [["Sr", "4i", 0.1024, 0, 0.2764], ["Fe", "4i", 0.3622, 0, 0.9996], ["O", "4i", 0.183, 0, 0.0432], ["O", "4i", 0.4783, 0, 0.8573], ["Br", "4i", 0.1629, 0, 0.6241]], "relaxed_in": "r²SCAN+U (U = 2.5 eV on Fe)", "starting_structure": "a calculated one, made by putting other elements into a structure from the Materials Project or the Crystallography Open Database and relaxing it with the learned potential PET-OMat"}, "ground_state": {"method": "r²SCAN+U", "program": "dft", "energy_above_hull_meV_per_atom": 19, "magnetic_order": "antiferromagnetic"}, "notes_on_the_results": {"notes": ["By Löwdin's projections, Br's p orbital along the axis of Vzz holds 1.84 electrons, and the two across it 1.81 each on average. These counts move charge from anions to cations, so they compare only between sites with like neighbours, and to about 0.03 electron. In our tests an imbalance of under 0.2 electron followed the gradient poorly.", "Where the asymmetry is near 1, Vzz's sign and axis say little.", "The remaining notes are on the crystal's structure and ground state.", "In its magnetic order, a distortion shifts atoms by up to 0.01 Å, which is averaged out in the structure that is given."]}, "run_times": {"this_property": ["r²SCAN+U single point with electric field gradients (20 atoms, 112 k-points, spin-polarised): 96 s on 16 vCPUs (Intel Xeon).", "r²SCAN+U single point (20 atoms, 112 k-points, spin-polarised): 67 s on 16 vCPUs (Intel Xeon).", "Together these used 43 vCPU-minutes."]}}